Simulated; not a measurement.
{"formula": "MgFe3O(PO4)3", "space_group": "P2_1/m", "property": "Bader charges", "method": {"name": "r²SCAN+U (U = 2.5 eV on Fe), with Bader's analysis of the density", "program": "our DFT code", "known_error": "In our tests on over 100 crystals, our DFT code's and VASP's mean charges of an element differed by 0.01 e in the median, and by about 0.3 e at most, in perchlorates, where our DFT code's match a calculation with all the electrons."}, "notes": ["Sites are numbered by element in the order of the structure's list, and are given only where an element's atoms differ by 0.05 e or more.", "A Bader charge is not an oxidation state: in a salt it's usually smaller, and in an alloy it also counts how the atoms share the space.", "Our own script averages the atoms' charges, and gives any maximum of the density on a bond between two like atoms of a non-metal or metalloid to those atoms.", "The remaining notes are on the crystal's structure and ground state.", "In our tests on oxides, the gap in r²SCAN with a U missed measured ones by 0.5 eV on average, and was about as often too wide as too narrow.", "r²SCAN+U can choose the wrong magnetic order, or give one to a crystal that really has none."], "values": {"mean_charges_e": {"Mg": 1.81, "Fe": 2.01, "P": 3.89, "O": -1.5}, "charges_of_unlike_sites_e": {"O1": -1.48, "O2": -1.21, "O3": -1.49, "O4": -1.57, "O5": -1.48, "O6": -1.51, "O7": -1.51, "O8": -1.54, "O9": -1.53, "O10": -1.55}, "mean_basin_volumes_Å3": {"Mg": 5.7, "Fe": 8.1, "P": 2.8, "O": 14.9}}, "structure": {"cell": {"a": 7.54, "b": 6.294, "c": 9.912, "beta": 100.49}, "sites": [["Mg", "2e", 0.3651, 0.25, 0.8128], ["Fe", "2a", 0, 0, 0], ["Fe", "2e", 0.3493, 0.25, 0.2107], ["Fe", "2e", 0.7854, 0.25, 0.427], ["P", "2e", 0.2196, 0.25, 0.5043], ["P", "2e", 0.6759, 0.25, 0.1046], ["P", "2e", 0.728, 0.25, 0.7573], ["O", "2e", 0.0306, 0.25, 0.4158], ["O", "2e", 0.122, 0.25, 0.099], ["O", "2e", 0.3553, 0.25, 0.4077], ["O", "2e", 0.4896, 0.25, 0.0139], ["O", "2e", 0.6251, 0.25, 0.2494], ["O", "2e", 0.7773, 0.25, 0.6163], ["O", "2e", 0.9062, 0.25, 0.8655], ["O", "4f", 0.2158, 0.5445, 0.9054], ["O", "4f", 0.2498, 0.0619, 0.6057], ["O", "4f", 0.3904, 0.5622, 0.2167]], "relaxed_in": "r²SCAN+U (U = 2.5 eV on Fe)", "starting_structure": "a calculated one from the Materials Project"}, "ground_state": {"method": "r²SCAN+U", "program": "our DFT code", "energy_above_hull_meV_per_atom": 34, "magnetic_order": "ferrimagnetic"}, "run_times": {"this_property": ["Our DFT code, r²SCAN+U single point with Bader charges (40 atoms, 96 k-points, spin-polarised): 95 s on 16 vCPUs (AMD EPYC)."]}}